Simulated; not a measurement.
{"formula": "Mn3(P2O7)2", "space_group": "P1", "property": "band gap", "method": {"name": "HSE06, without phonons or spin–orbit coupling", "program": "dft", "known_error": "In our tests on 44 magnetic insulators of 3d metals, HSE06 missed the measured gap, mostly an edge of absorption, by 0.7 eV on average, and was usually too wide."}, "notes": ["The least direct gap is taken within one spin.", "HSE06 can hold up moments and open a false gap in a compound that is really a metal, as many with one d electron or a mixed valence are.", "Coordinates of k are in the reciprocal axes of the conventional cell.", "The remaining notes are on the crystal's structure and ground state.", "r²SCAN+U can choose the wrong magnetic order, or give one to a crystal that really has none.", "With a U, an order of the d orbitals can distort a crystal far more than it really does."], "caution": "The crystal's structure or ground state is in some doubt; see the notes after the results.", "values": {"band_gap_eV": 1.46, "gap_type": "indirect, but nearly direct", "valence_top_at": "zone-boundary point k = (0.5, −0.5, 0)", "conduction_bottom_at": "zone-boundary point k = (0.5, 0.5, 0.5)", "least_direct_gap_eV": 1.47, "least_direct_gap_at": "zone-boundary point k = (0.5, −0.5, 0)", "sizes_of_the_largest_moments_within_atomic_spheres_μB": {"Mn": 4.12}}, "structure": {"cell": {"a": 6.952, "b": 8.376, "c": 10.713, "alpha": 73.92, "beta": 80.55, "gamma": 93.67}, "sites": [["Mn", "1a", 0, 0, 0], ["Mn", "1a", 0.0279, 0.9086, 0.4363], ["Mn", "1a", 0.0575, 0.5211, 0.467], ["Mn", "1a", 0.0637, 0.419, 0.9186], ["Mn", "1a", 0.4546, 0.4482, 0.2683], ["Mn", "1a", 0.6235, 0.9776, 0.6415], ["P", "1a", 0.159, 0.6582, 0.1034], ["P", "1a", 0.1788, 0.1947, 0.172], ["P", "1a", 0.2647, 0.189, 0.557], ["P", "1a", 0.2735, 0.6966, 0.6504], ["P", "1a", 0.8049, 0.7195, 0.2595], ["P", "1a", 0.822, 0.2457, 0.3538], ["P", "1a", 0.9064, 0.2403, 0.7321], ["P", "1a", 0.9143, 0.7606, 0.8016], ["O", "1a", 0.1097, 0.1705, 0.6892], ["O", "1a", 0.1415, 0.8015, 0.7292], ["O", "1a", 0.1627, 0.2184, 0.0247], ["O", "1a", 0.1716, 0.0143, 0.2432], ["O", "1a", 0.1804, 0.6988, 0.5255], ["O", "1a", 0.1852, 0.5531, 0.0083], ["O", "1a", 0.192, 0.0781, 0.4834], ["O", "1a", 0.2112, 0.8415, 0.0372], ["O", "1a", 0.2598, 0.594, 0.2236], ["O", "1a", 0.2673, 0.523, 0.7397], ["O", "1a", 0.2843, 0.3754, 0.4744], ["O", "1a", 0.3505, 0.3081, 0.1799], ["O", "1a", 0.4532, 0.145, 0.6049], ["O", "1a", 0.469, 0.8053, 0.6042], ["O", "1a", 0.6044, 0.6191, 0.306], ["O", "1a", 0.6346, 0.2915, 0.3063], ["O", "1a", 0.7408, 0.1183, 0.7278], ["O", "1a", 0.797, 0.0643, 0.441], ["O", "1a", 0.8045, 0.8169, 0.6854], ["O", "1a", 0.8079, 0.8975, 0.1804], ["O", "1a", 0.8777, 0.5712, 0.8644], ["O", "1a", 0.8816, 0.8574, 0.8991], ["O", "1a", 0.9008, 0.3641, 0.4214], ["O", "1a", 0.9113, 0.4178, 0.6516], ["O", "1a", 0.9111, 0.707, 0.3793], ["O", "1a", 0.9154, 0.2325, 0.8776], ["O", "1a", 0.9281, 0.6216, 0.1697], ["O", "1a", 0.9773, 0.2628, 0.2227]], "relaxed_in": "r²SCAN+U (U = 1.7 eV on Mn)", "starting_structure": "a calculated one from the Materials Project"}, "ground_state": {"method": "r²SCAN+U", "program": "dft", "energy_above_hull_meV_per_atom": 51, "band_gap_eV": 0.51, "magnetic_order": "ferromagnetic"}, "notes_on_the_results": {"notes": ["Both edges belong to the majority spin.", "The remaining notes are on the crystal's structure and ground state.", "The crystal's relaxation began in space group P1 with 21 atoms in the primitive cell, and didn't keep that symmetry.", "Another structure of this formula, one from the Materials Project in space group P2_1/c, lies 27 meV per atom below the crystal."]}, "run_times": {"this_property": ["HSE06 single point with band energies (42 atoms, 18 k-points, bands at 10 k-points, spin-polarised): 2.5 min on 32 vCPUs (AMD EPYC)."]}}